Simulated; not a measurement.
{"formula": "In2GaAlS6", "space_group": "C2/c", "property": "elastic stiffness", "method": {"name": "r²SCAN, from the stresses under strains of about 1% with the atoms relaxed, at 0 K", "program": "dft", "known_error": "In our tests of r²SCAN on semiconductors and insulators without moments, the bulk modulus was typically 6% from the measured one (167 crystals), and the shear modulus 4%, mostly too high (57)."}, "notes": ["The constants are the independent ones, in Voigt's notation, with x along a and y in the plane of a and b.", "The first three moduli are a polycrystal's, as Hill's means of Reuss's and Voigt's bounds, and they give the sound speeds and the Debye temperature. The hydrostatic bulk modulus is a single crystal's, in the limit of zero pressure. The minimum conductivity is Cahill's estimate of what vibrations alone would carry in the same solid fully disordered, at high temperature, and isn't the crystal's.", "An elastically stable crystal can still have unstable vibrations.", "The remaining notes are on the crystal's structure and ground state.", "The gap in r²SCAN is typically 20 to 30% too narrow, by our tests."], "structure": {"cell": {"a": 11.557, "b": 15.7, "c": 5.907, "beta": 120.49}, "sites": [["In", "8f", 0.1293, 0.0845, 0.0802], ["Ga", "4e", 0, 0.3202, 0.25], ["Al", "4e", 0, 0.6745, 0.25], ["S", "8f", 0.1105, 0.4083, 0.6078], ["S", "8f", 0.1298, 0.0774, 0.6438], ["S", "8f", 0.131, 0.2515, 0.1239]], "relaxed_in": "r²SCAN", "starting_structure": "a calculated one from the Alexandria database"}, "values": {"bulk_modulus_GPa": 35.0, "shear_modulus_GPa": 19.0, "young_modulus_GPa": 48.3, "poisson_ratio": 0.27, "elastically_stable": true, "elastic_constants_GPa": {"C11": 54.4, "C12": 36.7, "C13": 18.3, "C22": 62.7, "C23": 22.9, "C33": 58.8, "C44": 22.1, "C55": 21.7, "C66": 28.2, "C15": 5.0, "C25": 13.9, "C35": 6.8, "C46": 8.1}, "density_g_per_cm3": 3.73, "hydrostatic_bulk_modulus_GPa": 33.2, "bulk_modulus_bounds_GPa": [33.2, 36.9], "shear_modulus_bounds_GPa": [17.1, 20.9], "universal_anisotropy_index": 1.2, "bulk_over_shear_modulus": 1.84, "young_moduli_along_x_y_z_GPa": [31.9, 31.5, 49.4], "linear_compressibilities_along_x_y_z_per_TPa": [9.72, 8.39, 12.0], "longitudinal_sound_speed_km_per_s": 4.02, "transverse_sound_speed_km_per_s": 2.26, "mean_sound_speed_km_per_s": 2.51, "debye_temperature_K": 263, "minimum_lattice_thermal_conductivity_W_per_m_K": 0.59}, "ground_state": {"method": "r²SCAN", "program": "dft", "energy_above_hull_meV_per_atom": 56, "magnetic_order": "none"}, "run_times": {"this_property": ["r²SCAN relaxation in a fixed cell for the elastic constants, 9 runs (20 atoms, 45 k-points): from 17 s (4 steps) to 52 s (6 steps) on 16 vCPUs, summing to 4.6 min."]}}